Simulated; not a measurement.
{"formula": "Hg4CdTe5", "space_group": "P3m1", "property": "vacancy", "of": {"defect": "Cd vacancy", "site": ["Cd", "1b", "1/3", "2/3", 0.0997], "charge": 0}, "method": {"name": "r²SCAN+rVV10 supercell, relaxed in a fixed cell", "program": "dft", "known_error": "In 25 pure metals the vacancy's energy was 0.3 eV from the measured one on average and up to 1.1 eV off; no alloy or metallic compound was checked, and of magnetic compounds only two oxides, whose O vacancies were 0.3 and 0.9 eV too high."}, "notes": ["It is in a supercell of 80 atoms that repeats every 9.2 Å.", "Its cell was run without spin, so no moment was looked for.", "In the compound the chemical potential of Cd is at most its element's, and wherever it is lower, the vacancy costs less by as much.", "An element's sites are numbered in the order in which the structure lists them.", "The values leave out spin–orbit coupling."], "caution": "The crystal's structure or ground state is in some doubt; see the notes after the results.", "structure": {"cell": {"a": 4.606, "c": 37.833}, "sites": [["Hg", "1a", 0, 0, 0], ["Hg", "1a", 0, 0, 0.1999], ["Hg", "1a", 0, 0, 0.3996], ["Hg", "1a", 0, 0, 0.5996], ["Hg", "1a", 0, 0, 0.7998], ["Hg", "1b", "1/3", "2/3", 0.4995], ["Hg", "1b", "1/3", "2/3", 0.6997], ["Hg", "1b", "1/3", "2/3", 0.8999], ["Cd", "1b", "1/3", "2/3", 0.0997], ["Cd", "1b", "1/3", "2/3", 0.2994], ["Te", "1a", 0, 0, 0.0749], ["Te", "1a", 0, 0, 0.2747], ["Te", "1a", 0, 0, 0.4744], ["Te", "1a", 0, 0, 0.6745], ["Te", "1a", 0, 0, 0.8746], ["Te", "1b", "1/3", "2/3", 0.1745], ["Te", "1b", "1/3", "2/3", 0.3743], ["Te", "1b", "1/3", "2/3", 0.5744], ["Te", "1b", "1/3", "2/3", 0.7745], ["Te", "1b", "1/3", "2/3", 0.9747]], "relaxed_in": "r²SCAN+rVV10", "starting_structure": "a calculated one from the Alexandria database"}, "values": {"formation_energy_with_its_atom_put_in_its_element_eV": 2.31, "the_same_with_no_atom_moved_eV": 2.83, "element_as": "hcp Cd (space group P6_3/mmc)", "change_of_net_moment_muB": null}, "ground_state": {"method": "r²SCAN+rVV10", "program": "dft", "energy_above_hull_meV_per_atom": 8, "magnetic_order": "none"}, "notes_on_the_results": {"notes": ["Of the sites that DFT relaxed, the cheapest is Cd1.", "Relaxing moves the nearest atoms: 4 Te by 0.25 to 0.40 Å inwards.", "A learned potential (PET-OMat) gave DFT its first guesses, and found no other low minimum by pushing the atoms around this vacancy. From the undistorted crystal, DFT reached the same energy. Also relaxed: Cd2, 0.01 eV higher (its largest move is Hg's 0.40 Å).", "The remaining notes are on the crystal's structure and ground state.", "The ground state's bands, in r²SCAN+rVV10, touch or overlap only slightly, and that functional can close a real gap."]}, "run_times": {"this_property": ["The learned potential PET-OMat, relaxations of a supercell with a vacancy (79 atoms, 2 defect positions): 57 s on 16 vCPUs (AMD EPYC).", "r²SCAN+rVV10 relaxation in a fixed cell, 3 runs (9 k-points, 6 steps): from 2.2 min (80 atoms) to 2.8 min (79 atoms) on 16 vCPUs (AMD EPYC), summing to 7.5 min.", "r²SCAN+rVV10 single point, 2 runs: 60 s (20 atoms, 392 k-points) and 66 s (79 atoms, 9 k-points) on 16 vCPUs (AMD EPYC).", "r²SCAN+rVV10 single point (20 atoms, 36 k-points): 37 s on 4 vCPUs (Intel Xeon Platinum 8375C).", "r²SCAN+rVV10 single point (79 atoms, 9 k-points): 5 s on one H100 GPU.", "r²SCAN+rVV10 relaxation in a fixed cell, 2 runs (79 atoms, 9 k-points, 6 steps): 3.8 to 3.9 min each on 16 vCPUs.", "r²SCAN+rVV10 single point, 2 runs (79 atoms, 98 k-points): 4.2 to 4.3 min each on 16 vCPUs (AMD EPYC).", "Together these used 7.2 vCPU-hours and 5 s of an H100.", "Its runs, timed or not, include those on the perfect crystal, but not any shared ones behind its element's energy."]}}